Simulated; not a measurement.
{"formula": "La6P2Se3S", "space_group": "C2/m", "property": "surface energy and work function", "of": {"face": "(1 0 0)", "terminations": ["La2PSe, with La2PSe at 3.02 Å beneath it as cut", "La2SeS, with La2PSe at 3.02 Å beneath it as cut"]}, "method": {"name": "r²SCAN+rVV10 on a slab", "program": "dft", "known_error": "In our r²SCAN tests, work functions were 0.2 eV too low on average and up to 0.7 (37 faces of 16 crystals), and five elements' mean surface energies within 21% of measurement; compounds' are untested."}, "notes": ["The surface stress is rough: in our test on one face of a metal, it went from 0.8 to 1.9 N/m with the mesh and the thickness.", "The cut breaks 5.5 La–Se (3.09 Å), 2.7 La–P (2.93 Å) and 2.7 La–S (2.97 Å) bonds per nm², for the two new faces together.", "The slab's two sides differ, so its energy and stress are their means, and any pair of numbers is in the order of the terminations.", "The slab is bare and stoichiometric. A learned potential (PET-OMat) chose its cut and starting positions, from which r²SCAN+rVV10 relaxed it, with its middle held. A reconstruction may have been missed, and no other thickness was tried."], "values": {"mean_surface_energy_J_per_m2": 0.78, "work_function_eV": [2.67, 2.19], "mean_tensile_surface_stress_averaged_over_directions_N_per_m": 1.1, "outer_atoms_move_out_from_slab_middle_A": [{"La": -0.11, "P": 0.01, "Se": 0.1}, {"La": {"least": -0.23, "greatest": -0.13}, "Se": 0.14, "S": 0.04}]}, "structure": {"cell": {"a": 18.652, "b": 4.253, "c": 8.564, "beta": 103.93}, "sites": [["La", "4i", 0.1639, 0, 0.5936], ["La", "4i", 0.1707, 0, 0.074], ["La", "4i", 0.4959, 0, 0.2573], ["P", "4i", 0.3341, 0, 0.1683], ["Se", "2a", 0, 0, 0], ["Se", "4i", 0.3336, 0, 0.6663], ["S", "2c", 0, 0, 0.5]], "relaxed_in": "r²SCAN+rVV10", "starting_structure": "a calculated one from the Alexandria database", "slab": {"atoms": 24, "thickness_A": 18.1, "surface_cell": {"a": 4.25, "b": 8.56, "gamma": 90.0}}}, "ground_state": {"method": "r²SCAN+rVV10", "program": "dft", "energy_above_hull_meV_per_atom": 2, "magnetic_order": "none"}, "notes_on_the_results": {"notes": ["Another cut of this face gives 0.83 J/m²."]}, "run_times": {"this_property": ["The learned potential PET-OMat, first guess at the structure, which DFT may not use (12 atoms): 10 s on 4 vCPUs (AMD EPYC).", "The learned potential PET-OMat, screening and relaxations of candidate slabs, 3 runs (at most 112 atoms): from 27 s (1 face) to 4.1 min (17 faces) on 16 vCPUs, summing to 5.1 min.", "r²SCAN+rVV10 relaxation in a fixed cell, 5 runs (cell with vacuum): from 49 s (24 atoms, 45 k-points, 4 steps) to 2.4 min (24 atoms, 36 k-points, 5 steps) on 16 vCPUs (Intel Xeon), summing to 8.3 min.", "r²SCAN+rVV10 single point, 9 runs: from 24 s (24 atoms, 91 k-points, cell with vacuum) to 95 s (48 atoms, 30 k-points, cell with vacuum) on 16 vCPUs, summing to 9.4 min.", "Together these used 6.1 vCPU-hours.", "These runs were for 5 cuts of its faces together."]}}